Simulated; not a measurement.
{"formula": "Li2Pb3PuS6", "space_group": "C2/m", "property": "Bader charges", "method": {"name": "r²SCAN, with Bader's analysis of the density", "program": "our DFT code", "known_error": "In our tests on over 100 crystals, our DFT code's and VASP's mean charges of an element differed by 0.01 e in the median, and by about 0.3 e at most, in perchlorates, where our DFT code's match a calculation with all the electrons."}, "notes": ["Sites are numbered by element in the order of the structure's list, and are given only where an element's atoms differ by 0.05 e or more.", "A Bader charge is not an oxidation state: in a salt it's usually smaller, and in an alloy it also counts how the atoms share the space.", "Our own script averages the atoms' charges, and gives any maximum of the density on a bond between two like atoms of a non-metal or metalloid to those atoms.", "The values leave out spin–orbit coupling.", "The remaining notes are on the crystal's structure and ground state.", "A partly filled 5f shell has several states in r²SCAN, and a calculation can end in one that is up to 0.1 eV per atom above the lowest, with another gap and another ranking of the magnetic orders.", "r²SCAN puts the filled 5f levels of plutonium too high and the empty ones too low, so the real gap may be much wider than r²SCAN's.", "With spin–orbit coupling a gap in r²SCAN is usually too narrow, so it needn't be nearer the real one than the gap without.", "r²SCAN can choose the wrong magnetic order, or give one to a crystal that really has none."], "caution": "The crystal's structure or ground state is in some doubt; see the notes after the results.", "values": {"mean_charges_e": {"Li": 0.91, "Pb": 1.06, "Pu": 1.94, "S": -1.16}, "charges_of_unlike_sites_e": {"S1": -1.12, "S2": -1.18}, "mean_basin_volumes_Å3": {"Li": 4.2, "Pb": 24.0, "Pu": 18.9, "S": 30.6}}, "structure": {"cell": {"a": 6.966, "b": 12.066, "c": 7.073, "beta": 107.81}, "sites": [["Li", "4g", 0, 0.1825, 0], ["Pb", "2c", 0, 0, 0.5], ["Pb", "4h", 0, 0.333, 0.5], ["Pu", "2b", 0, 0.5, 0], ["S", "4i", 0.2627, 0, 0.2426], ["S", "8j", 0.239, 0.3407, 0.2176]], "relaxed_in": "r²SCAN", "starting_structure": "a calculated one from the Alexandria database"}, "ground_state": {"method": "r²SCAN", "program": "our DFT code", "energy_above_hull_meV_per_atom": 22, "magnetic_order": "antiferromagnetic", "kind_of_order_is_decided_in_this_method": false}, "notes_on_the_results": {"notes": ["The remaining notes are on the crystal's structure and ground state.", "The ground state's moments on plutonium are the spins alone, without the orbital moments that spin–orbit coupling brings. The real moments on plutonium, and their order, may be quite different, or they may vanish.", "The magnetic order is undecided, since the states that were compared may fill their orbitals differently."]}, "run_times": {"this_property": ["Our DFT code, r²SCAN single point with Bader charges (24 atoms, 75 k-points, spin-polarised): 6.2 min on 16 vCPUs (Intel Xeon)."]}}